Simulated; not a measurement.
{"formula": "YPd2Al2", "space_group": "P4/nmm", "property": "Bader charges", "method": {"name": "r²SCAN, with Bader's analysis of the density", "program": "our DFT code", "known_error": "In our tests on over 100 crystals, our DFT code's and VASP's mean charges of an element differed by 0.01 e in the median, and by about 0.3 e at most, in perchlorates, where our DFT code's match a calculation with all the electrons."}, "notes": ["Sites are numbered by element in the order of the structure's list, and are given only where an element's atoms differ by 0.05 e or more.", "A Bader charge is not an oxidation state: in a salt it's usually smaller, and in an alloy it also counts how the atoms share the space.", "Our own script averages the atoms' charges, and gives any maximum of the density on a bond between two like atoms of a non-metal or metalloid to those atoms.", "Electrons between the atoms, as in an electride, count as an atom's unless the density has a maximum there."], "values": {"mean_charges_e": {"Y": 1.77, "Pd": -2.39, "Al": 1.51}, "charges_of_unlike_sites_e": {"Pd1": -1.81, "Pd2": -2.97, "Al1": 1.48, "Al2": 1.54}, "mean_basin_volumes_Å3": {"Y": 16.1, "Pd": 28.7, "Al": 9.2}}, "structure": {"origin_choice": 2, "cell": {"a": 4.256, "c": 10.146}, "sites": [["Y", "2c", 0.25, 0.25, 0.2488], ["Pd", "2a", 0.75, 0.25, 0], ["Pd", "2c", 0.25, 0.25, 0.6329], ["Al", "2b", 0.75, 0.25, 0.5], ["Al", "2c", 0.25, 0.25, 0.873]], "relaxed_in": "r²SCAN", "starting_structure": "a calculated one from the Alexandria database"}, "ground_state": {"method": "r²SCAN", "program": "our DFT code", "energy_above_hull_meV_per_atom": 33, "magnetic_order": "none"}, "run_times": {"this_property": ["Our DFT code, r²SCAN single point with Bader charges (10 atoms, 486 k-points): 37 s on 4 vCPUs (AMD EPYC)."]}}